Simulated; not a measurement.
{"formula": "Y4AgIn3", "space_group": "P4/mmm", "property": "electric field gradients and quadrupole couplings", "method": {"name": "r²SCAN", "program": "dft", "known_error": "In our tests on 74 crystals, 83 quadrupole couplings of various elements lay typically 10% from the measured ones, and within 25% four times in five, though small ones can be far off."}, "notes": ["The gradients are for atoms at rest. Vzz is the tensor's principal value of largest size. A coupling is the size of eQVzz/h, for the isotope's tabulated quadrupole moment Q (Stone, IAEA, INDC(NDS)-0833, 2021). A site's number counts its element's sites in the structure's order.", "Spin–orbit coupling is left out, which can move the gradients at and beside In. In our tests it moved some heavy elements' by next to nothing, and Bi's in Bi₂Se₃ by over half."], "caution": "Some of these results are doubtful; see the notes after them.", "values": {"sites": {"Y1": {"Vzz_1e21_V_per_m2": 0.07, "asymmetry": 0.0}, "Y2": {"Vzz_1e21_V_per_m2": 0.2, "asymmetry": 0.0}, "Ag": {"Vzz_1e21_V_per_m2": 3.69, "asymmetry": 0.0}, "In1": {"Vzz_1e21_V_per_m2": -8.11, "asymmetry": 0.0, "Vzz_axis": "along c", "isotope": "115In", "quadrupole_coupling_size_MHz": 151, "highest_NQR_line_MHz": 25.2}, "In2": {"Vzz_1e21_V_per_m2": -8.82, "asymmetry": 0.0, "Vzz_axis": "along c", "isotope": "115In", "quadrupole_coupling_size_MHz": 165, "highest_NQR_line_MHz": 27.5}}}, "structure": {"cell": {"a": 3.604, "c": 15.924}, "sites": [["Y", "2g", 0, 0, 0.1139], ["Y", "2g", 0, 0, 0.3704], ["Ag", "1c", 0.5, 0.5, 0], ["In", "1d", 0.5, 0.5, 0.5], ["In", "2h", 0.5, 0.5, 0.2407]], "relaxed_in": "r²SCAN", "starting_structure": "a calculated one from the Alexandria database"}, "ground_state": {"method": "r²SCAN", "program": "dft", "energy_above_hull_meV_per_atom": 20, "magnetic_order": "none"}, "notes_on_the_results": {"notes": ["By Löwdin's projections, In1's p orbital along the axis of Vzz holds 0.88 electrons, and the two across it 0.75 each on average; In2's p orbital along the axis of Vzz holds 0.94 electrons, and the two across it 0.76 each on average. These counts move charge from anions to cations, so they compare only between sites with like neighbours, and to about 0.03 electron. In our tests an imbalance of under 0.2 electron followed the gradient poorly.", "At Y1, Y2 and Ag, a coarser mesh of k-points may change the gradient by up to a quarter, or by 0.04 × 10²¹ V/m² where it is small."]}, "run_times": {"this_property": ["r²SCAN single point with electric field gradients (8 atoms, 1,944 k-points): 14 s on 16 vCPUs (AMD EPYC).", "r²SCAN single point with electric field gradients (8 atoms, 900 k-points): 27 s on 4 vCPUs (AMD EPYC).", "r²SCAN single point (8 atoms, 400 k-points): 15 s on 4 vCPUs (AMD EPYC).", "Together these used 6.5 vCPU-minutes."]}}